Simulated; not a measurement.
{"material": "amorphous SiO₂/largely crystalline HfO₂ with an oxide layer of 50% Ge and 50% Pm", "family": "dipole layers between amorphous silica and largely crystalline hafnia", "design": {"dopant": "Pm", "codopant": "Ge", "share": 50}, "added_cations_1e14_per_cm2": {"Ge": 3.63, "Pm": 3.63}, "method": "Learned potentials made this structure. NEP89 quenched the two films, and PET-MAD relaxed them, and then, with every mass set to 25 u, melted the middle of the stack at 5000 K, held it at 3200 K for 4.5 ps, cooled it to 1400 K in 9 ps and then to 100 K, and relaxed it. r²SCAN in our DFT code at 500 eV (PAW, Γ point, dipole correction) then relaxed it for up to 12 steps, towards 0.12 eV/Å. Atoms tagged 0 stayed where the potentials put them, and those tagged 2 moved as one body. The undoped stacks' and crystalline oxides' values were calculated beforehand in our DFT code, with the same PAW files. A threshold shift is the vacuum step of a blank, which is the same stack with a layer of HfO₂, less this stack's. The learned potential is poor for open 4f shells, so it melted La in place of Pm, and only the DFT relaxation tells the two apart. There Pm is trivalent, with its 4f electrons held in the core, so their levels are left out of the gap.", "check_against_measurements": "This method missed its check: for six elements, differences between mean shifts were 0.32 V off, where 0.25 was allowed and predicting no change gives 0.44. That supports a large change's direction, and not its size. The other quantities are unchecked. No measured shift was compared for Ge. No measured shift was compared for Pm.", "limits": "There is no silicon channel, gate metal or fixed charge, and the layer was put at the interface by hand. The potentials have no explicit long-range electrostatics. PET-MAD's energies favour large dipoles more than r²SCAN's do, so it probably exaggerates differences between layers. The slab's free faces can set its gap. The melt's height is fixed by an assumed volume for each oxide, which the added thickness mostly repeats.", "note": "This is one small glass. Its step scatters from glass to glass by 0.6 to 1.2 V, depending on the layer, so only the mean of many is a prediction. A state's shares are as our DFT code divides it among the atoms, and another division would give other shares.", "caution": "Some of these results are doubtful; see the notes after them.", "zero_of_the_shifts": "The blank only adds HfO₂ to HfO₂, which should shift nothing, yet its vacuum step lies 0.26 ± 0.05 V from that of the stack with no layer, for an unknown cause. So the zero of these shifts is unsure by about that much, and those from the blank were mostly more negative than the measured ones. This layer's mean shift is negative from the blank and positive from the stack with no layer, so the calculation doesn't show which way it moves a threshold.", "threshold_shift_of_all_cells_V": {"mean": -0.233, "standard_error": 0.072, "cells": 126, "mean_from_the_stack_with_no_layer": 0.036}, "r2SCAN": {"vacuum_step_hafnia_less_silica_eV": -2.215, "slab_gap_eV": 3.883, "highest_filled_state_shares": {"O": 0.92, "Si": 0.01, "Hf": 0.03, "Pm": 0.03, "Ge": 0.0}, "lowest_empty_state_shares": {"O": 0.39, "Si": 0.0, "Hf": 0.59, "Pm": 0.01, "Ge": 0.01}, "threshold_shift_V": 0.319, "largest_force_left_eV_per_angstrom": 0.186, "dopants": {"Ge": {"effective_coordination_number": 4.39, "oxygen_bond_angstrom": 1.809, "share_of_its_oxygens_on_Si": 0.4, "share_of_its_oxygens_on_Hf": 0.4}, "Pm": {"effective_coordination_number": 5.58, "oxygen_bond_angstrom": 2.389, "share_of_its_oxygens_on_Si": 0.33, "share_of_its_oxygens_on_Hf": 0.62}}, "Si_O_Si_bridges": 42, "oxygens_on_one_Si": 12, "O_O_bonds": 0}, "structure_from_the_learned_potentials": {"cell_angstrom": [10.5, 10.5, 29.0], "elements": "O O O O Si Si O Si Si Si Si O O Si O O O O Si O O O Si O O O Si Si O Si Si Si Si O O O O Si O O O Si O Si O O O O Si O O O O O O Si Si O Si O O O O O Si O O O O Si O O Hf O O O O O O O O O O O O O O Hf O Hf O Hf O O Hf O O O O O Hf Hf O Hf O O O O O Hf O Hf Hf Hf O Hf O Hf O Hf O O O O O O Hf Hf Hf O Hf O O O Hf Hf Hf O O O O Hf Hf O O O Pm O Ge O O Pm O Pm Ge O O O O O O Pm Ge O O Ge", "tags": "1110011010111111010010010010010001010111011110111000001101001110101001011121111211222112221122121211212122222221122212121212111222121121211211121111111111111111111111", "positions_angstrom": [[1.697, 2.973, 10.27], [0.629, 3.418, 12.648], [3.153, 3.9, 13.008], [1.158, 9.436, 7.206], [10.282, 9.322, 8.012], [7.948, 6.358, 11.8], [1.697, 9.037, 12.607], [3.871, 9.848, 6.52], [0.908, 2.251, 11.506], [7.702, 5.45, 6.471], [4.151, 0.071, 9.338], [4.783, 7.032, 10.929], [1.59, 5.348, 11.213], [1.742, 4.621, 12.673], [6.805, 7.125, 12.718], [10.033, 1.752, 10.849], [6.388, 6.367, 6.272], [1.739, 1.114, 12.229], [8.786, 3.986, 8.864], [4.925, 8.612, 6.35], [10.266, 4.561, 9.278], [4.45, 1.598, 8.841], [5.206, 7.167, 7.033], [5.62, 9.929, 9.382], [5.641, 7.363, 8.598], [8.546, 9.056, 5.432], [5.248, 6.638, 12.431], [4.771, 2.083, 7.328], [7.656, 3.997, 5.737], [1.299, 4.497, 9.819], [1.164, 9.407, 5.594], [3.706, 4.853, 7.928], [9.131, 0.048, 5.835], [4.868, 4.967, 9.12], [3.899, 6.18, 6.992], [8.126, 3.446, 10.246], [9.299, 10.493, 7.464], [8.456, 2.046, 11.003], [6.239, 10.118, 11.906], [8.445, 5.077, 12.617], [9.624, 7.906, 7.551], [9.265, 8.912, 10.894], [4.317, 7.19, 13.57], [6.805, 10.116, 10.4], [5.13, 2.283, 12.322], [0.422, 7.996, 5.186], [3.335, 10.331, 10.699], [7.145, 6.045, 10.401], [5.646, 6.273, 9.77], [3.931, 3.467, 7.096], [6.352, 2.299, 7.196], [4.395, 0.877, 6.285], [0.125, 0.099, 5.128], [2.744, 9.601, 5.335], [7.814, 8.893, 10.183], [2.632, 10.253, 12.189], [9.46, 7.758, 5.916], [9.285, 7.383, 11.582], [7.792, 2.586, 6.542], [8.871, 6.288, 5.695], [5.361, 4.991, 12.238], [7.613, 0.982, 10.15], [8.132, 1.926, 12.62], [8.246, 1.367, 5.553], [2.168, 5.938, 15.387], [8.867, 2.793, 7.753], [3.854, 10.425, 13.3], [2.251, 5.004, 8.627], [7.91, 5.144, 8.077], [4.76, 3.718, 13.003], [3.472, 9.816, 8.108], [10.329, 9.25, 9.672], [2.305, 2.504, 17.876], [1.881, 7.52, 15.631], [1.474, 9.472, 23.869], [8.321, 7.769, 18.212], [6.915, 2.886, 16.445], [5.625, 6.067, 19.831], [6.262, 5.852, 16.447], [6.717, 5.974, 23.872], [5.815, 7.94, 18.084], [0.442, 6.058, 20.111], [1.789, 7.722, 22.052], [9.532, 9.477, 23.819], [9.528, 5.981, 23.826], [9.295, 9.908, 12.202], [3.484, 4.398, 18.22], [5.569, 0.724, 23.44], [4.319, 4.231, 21.859], [8.161, 5.977, 22.35], [3.655, 9.426, 16.512], [5.082, 4.056, 16.392], [4.319, 0.724, 21.854], [7.044, 4.226, 22.056], [6.984, 6.146, 18.3], [7.043, 0.725, 22.056], [5.72, 9.451, 20.096], [4.275, 5.984, 23.817], [8.345, 5.954, 20.159], [3.174, 5.924, 20.292], [5.573, 4.226, 23.444], [4.361, 0.621, 19.696], [7.043, 7.726, 22.058], [4.688, 4.146, 19.832], [1.792, 0.724, 22.052], [9.571, 0.726, 21.866], [9.531, 2.475, 23.821], [6.718, 9.476, 23.872], [1.789, 4.228, 22.046], [2.907, 9.473, 22.336], [4.276, 9.477, 23.809], [1.987, 9.01, 17.303], [4.425, 7.784, 19.747], [0.326, 0.724, 23.447], [9.57, 4.228, 21.867], [5.568, 7.725, 23.444], [3.223, 9.437, 20.267], [0.327, 4.225, 23.448], [0.932, 3.806, 18.954], [0.324, 7.723, 23.45], [8.54, 9.479, 20.168], [1.473, 5.97, 23.87], [0.417, 1.78, 17.265], [1.474, 2.478, 23.863], [2.984, 7.446, 18.267], [9.388, 6.015, 15.196], [7.082, 2.239, 18.313], [2.909, 5.976, 22.339], [8.159, 9.476, 22.348], [4.276, 2.476, 23.808], [9.676, 4.412, 19.76], [6.717, 2.475, 23.868], [3.689, 2.593, 16.507], [8.617, 2.619, 19.797], [8.161, 2.475, 22.346], [9.784, 7.732, 19.648], [2.908, 2.477, 22.334], [2.624, 0.596, 18.396], [3.168, 2.468, 20.066], [9.571, 7.722, 21.866], [8.951, 4.94, 17.817], [1.921, 5.737, 18.732], [7.124, 9.444, 18.667], [4.318, 7.724, 21.856], [8.712, 9.437, 14.691], [5.95, 0.563, 18.161], [0.048, 8.232, 13.956], [1.253, 5.066, 16.515], [9.848, 0.646, 16.364], [5.536, 3.755, 14.432], [9.233, 1.478, 14.915], [8.115, 3.824, 14.426], [5.692, 2.313, 19.91], [10.442, 0.726, 19.625], [10.063, 5.83, 16.739], [0.587, 9.17, 19.109], [6.174, 4.143, 18.376], [6.569, 0.559, 14.292], [8.608, 0.494, 17.73], [1.506, 5.666, 13.899], [3.684, 5.542, 15.692], [4.912, 7.83, 15.628], [5.391, 0.682, 13.004], [0.328, 7.01, 17.819], [0.444, 9.789, 16.142], [8.3, 0.329, 13.71]]}, "structure_after_r2SCAN": {"cell_angstrom": [10.5, 10.5, 29.0], "elements": "O O O O Si Si O Si Si Si Si O O Si O O O O Si O O O Si O O O Si Si O Si Si Si Si O O O O Si O O O Si O Si O O O O Si O O O O O O Si Si O Si O O O O O Si O O O O Si O O Hf O O O O O O O O O O O O O O Hf O Hf O Hf O O Hf O O O O O Hf Hf O Hf O O O O O Hf O Hf Hf Hf O Hf O Hf O Hf O O O O O O Hf Hf Hf O Hf O O O Hf Hf Hf O O O O Hf Hf O O O Pm O Ge O O Pm O Pm Ge O O O O O O Pm Ge O O Ge", "tags": "1110011010111111010010010010010001010111011110111000001101001110101001011121111211222112221122121211212122222221122212121212111222121121211211121111111111111111111111", "positions_angstrom": [[1.679, 2.913, 10.153], [0.587, 3.316, 12.503], [3.116, 3.795, 12.833], [1.158, 9.436, 7.206], [10.282, 9.322, 8.012], [7.99, 6.31, 11.81], [1.791, 8.992, 12.577], [3.871, 9.848, 6.52], [0.892, 2.16, 11.369], [7.702, 5.45, 6.471], [4.193, 0.06, 9.308], [4.833, 7.039, 10.935], [1.564, 5.3, 11.13], [1.693, 4.515, 12.539], [6.871, 7.119, 12.699], [10.026, 1.648, 10.697], [6.388, 6.367, 6.272], [1.706, 1.03, 12.11], [8.786, 3.986, 8.864], [4.925, 8.612, 6.35], [10.253, 4.554, 9.257], [4.45, 1.598, 8.841], [5.206, 7.167, 7.033], [5.661, 9.913, 9.238], [5.641, 7.363, 8.598], [8.546, 9.056, 5.432], [5.304, 6.681, 12.443], [4.771, 2.083, 7.328], [7.656, 3.997, 5.737], [1.284, 4.452, 9.758], [1.164, 9.407, 5.594], [3.706, 4.853, 7.928], [9.131, 0.048, 5.835], [4.87, 4.969, 9.123], [3.899, 6.18, 6.992], [8.107, 3.425, 10.214], [9.299, 10.493, 7.464], [8.463, 1.99, 10.853], [6.178, 10.054, 11.774], [8.454, 5.013, 12.615], [9.624, 7.906, 7.551], [9.27, 8.849, 10.893], [4.4, 7.295, 13.564], [6.809, 10.052, 10.298], [5.178, 2.26, 12.106], [0.422, 7.996, 5.186], [3.437, 10.301, 10.694], [7.173, 6.011, 10.404], [5.672, 6.268, 9.769], [3.931, 3.467, 7.096], [6.352, 2.299, 7.196], [4.395, 0.877, 6.285], [0.125, 0.099, 5.128], [2.744, 9.601, 5.335], [7.83, 8.831, 10.17], [2.687, 10.23, 12.155], [9.46, 7.758, 5.916], [9.325, 7.343, 11.588], [7.792, 2.586, 6.542], [8.871, 6.288, 5.695], [5.352, 5.017, 12.282], [7.617, 0.916, 10.041], [8.143, 1.907, 12.458], [8.246, 1.367, 5.553], [2.098, 5.81, 15.187], [8.867, 2.793, 7.753], [3.868, 10.537, 13.278], [2.251, 5.004, 8.627], [7.91, 5.144, 8.077], [4.724, 3.654, 12.834], [3.472, 9.816, 8.108], [10.325, 9.245, 9.684], [2.205, 2.415, 17.689], [2.015, 7.412, 15.435], [1.464, 9.38, 23.585], [8.334, 7.684, 17.944], [6.925, 2.81, 16.235], [5.629, 5.974, 19.565], [6.103, 5.742, 16.248], [6.706, 5.882, 23.588], [5.834, 7.842, 17.815], [0.402, 5.96, 19.871], [1.778, 7.63, 21.769], [9.521, 9.385, 23.536], [9.518, 5.889, 23.543], [9.252, 9.846, 12.245], [3.447, 4.33, 17.962], [5.559, 0.632, 23.157], [4.308, 4.139, 21.575], [8.15, 5.885, 22.066], [3.725, 9.444, 16.648], [5.013, 3.911, 16.213], [4.308, 0.632, 21.57], [7.034, 4.134, 21.772], [6.972, 6.055, 18.019], [7.033, 0.633, 21.772], [5.716, 9.373, 19.813], [4.264, 5.892, 23.534], [8.314, 5.866, 19.898], [3.168, 5.838, 20.029], [5.562, 4.134, 23.16], [4.358, 0.531, 19.399], [7.032, 7.634, 21.775], [4.666, 4.059, 19.561], [1.782, 0.632, 21.768], [9.561, 0.633, 21.582], [9.52, 2.383, 23.537], [6.707, 9.384, 23.588], [1.779, 4.136, 21.763], [2.896, 9.381, 22.052], [4.265, 9.384, 23.525], [2.032, 9.089, 17.395], [4.461, 7.686, 19.472], [0.316, 0.632, 23.163], [9.56, 4.136, 21.583], [5.558, 7.633, 23.161], [3.214, 9.304, 19.931], [0.316, 4.132, 23.164], [0.898, 3.733, 18.735], [0.314, 7.63, 23.167], [8.49, 9.41, 19.896], [1.463, 5.878, 23.586], [0.313, 1.665, 17.09], [1.463, 2.385, 23.58], [3.057, 7.289, 17.971], [9.494, 6.515, 15.045], [7.07, 2.133, 18.077], [2.899, 5.883, 22.055], [8.148, 9.384, 22.064], [4.266, 2.384, 23.524], [9.639, 4.344, 19.485], [6.707, 2.383, 23.584], [3.703, 2.383, 16.437], [8.592, 2.534, 19.552], [8.151, 2.383, 22.063], [9.764, 7.669, 19.422], [2.898, 2.385, 22.05], [2.412, 0.536, 18.313], [3.164, 2.405, 19.796], [9.561, 7.63, 21.582], [8.956, 4.968, 17.524], [1.892, 5.665, 18.5], [7.111, 9.362, 18.364], [4.308, 7.632, 21.572], [8.962, 9.705, 14.855], [5.925, 0.482, 17.899], [0.222, 8.3, 14.015], [1.142, 5.041, 16.332], [9.818, 0.487, 16.066], [5.467, 3.519, 14.282], [9.311, 1.597, 14.694], [7.911, 3.534, 14.176], [5.669, 2.209, 19.662], [10.236, 0.64, 19.297], [10.042, 5.985, 16.537], [0.573, 9.118, 19.086], [6.179, 4.04, 18.157], [6.682, 0.575, 14.11], [8.583, 0.384, 17.512], [1.414, 5.562, 13.737], [3.583, 5.287, 15.432], [4.528, 7.56, 15.728], [5.428, 0.672, 12.869], [0.395, 7.06, 17.657], [0.635, 9.738, 16.036], [8.403, 0.358, 13.576]]}, "notes_on_the_results": {"known_limit": "Where our DFT code holds a lanthanide's 4f shell in the core, it uses pslibrary's PAW files with an added f projector. That projector was set by agreement with VASP, so a repeat in VASP isn't wholly independent. "}, "run_times": ["melt and quench of 2 cells with the learned potential PET-MAD, 64 runs (166 atoms): 2,229 to 7,440 s each on 4 vCPUs (AMD EPYC, Intel Xeon).", "r²SCAN relaxation in our DFT code, 127 runs (166 atoms): 146 to 2,264 s each on 16 vCPUs (AMD EPYC, Intel Xeon).", "HSE06 single point in our DFT code, 4 runs (166 atoms): 524 to 1,050 s each on 16 vCPUs (AMD EPYC, Intel Xeon)."]}